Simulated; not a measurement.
{"formula": "Ge3N4", "space_group": "Fd-3m", "property": "the band gap in LAK, TASK, mTASK or HLE17, semilocal stand-ins for a hybrid", "method": {"name": "a meta-GGA made for gaps, starting from the crystal as relaxed in r²SCAN", "program": "VASP 6.6.1", "settings": {"functional": "LAK"}, "run_in": "LAK", "in_general": "Each meta-GGA is self-consistent on the ground state's structure and magnetic order, without spin–orbit coupling. In our tests against measured gaps, mean errors for s–p semiconductors and wide-gap insulators were: TASK +0.1 and −0.5 eV, mTASK +0.4 and +0.5, LAK −0.2 and −2.4, HLE17 −0.3 and −1.7, and r²SCAN −0.6 and −2.5. All were low for oxides with empty d shells, and TASK averaged −0.7 in oxides and fluorides. VASP gives the levels, and our own scripts find the band edges. Any check in GPAW calls Libxc through a wrapper of our own for LAK and HLE17, and makes some of its PAW files afresh."}, "structure": {"origin_choice": 2, "cell": {"a": 8.215}, "sites": [["Ge", "8a", 0.125, 0.125, 0.125], ["Ge", "16d", 0.5, 0.5, 0.5], ["N", "32e", 0.2581, 0.2581, 0.2581]], "relaxed_in": "r²SCAN", "starting_structure": "a calculated one from the Materials Project"}, "values": {"band_gap_in_LAK_in_eV": 3.12, "excess_of_the_least_direct_gap_over_the_band_gap_in_LAK_in_eV": 0.02}, "notes_on_the_results": {"notes": ["Band gap in LAK, by VASP, on the structure that r²SCAN gave: 3.12 eV, indirect, from a point near k = (0.56, 0.56, 0) to Γ. The least direct gap is 3.15 eV, at Γ. Here k is in the reciprocal axes of the conventional cell.", "Band gap in r²SCAN itself, by our DFT code in the ground state: 2.68 eV, indirect, from a point near k = (0.56, 0.56, 0) to Γ."]}, "run_times": {"this_calculation": ["VASP, LAK ground state and band-edge search (14 atoms, 4×4×4 k-mesh): 2.0 min on 16 vCPUs (AMD EPYC)."]}}